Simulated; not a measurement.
{"formula": "Hf7ZrO16", "space_group": "P1", "property": "Seebeck coefficient against doping and temperature", "of": {"carriers": "holes"}, "method": {"name": "Boltzmann equation at a constant relaxation time, on r²SCAN's bands with spin–orbit coupling", "program": "The DFT code and BoltzTraP2 26.3.1"}, "notes": ["BoltzTraP2 interpolated the bands from 303 k-points that symmetry leaves distinct, and misses further points near the edges by about 2 meV.", "Each mass is that of one parabolic band with as many holes and the same conductivity or Seebeck coefficient.", "The values without an axis are for grains of all orientations side by side. In so low a symmetry the axes are the conductivity's principal ones, which are found anew at each doping and temperature.", "While one sign of carrier conducts, the coefficient depends on how the relaxation time changes with energy, and not on its length. The second set of values has scattering in proportion to the density of states, which in doped crystals missed measurements by more, nearly always falling short, and sometimes had the wrong sign.", "Doping only moves the Fermi level in the static crystal's bands, which is crude at 10²¹ per cm³. Phonon drag and polarons are left out, and whether the crystal can be so doped or so heated isn't calculated.", "The remaining notes are on the crystal's structure and ground state.", "The gap in r²SCAN is typically 20 to 30% too narrow, by our tests."], "caution": "Some of these results are doubtful; see the notes after them.", "values": {"net_doping_per_cm3": [1e+18, 1e+19, 1e+20, 1e+21], "seebeck_coefficient_microvolt_per_K": {"300 K": [632, 435, 249, 117], "600 K": [758, 560, 364, 184], "900 K": [813, 615, 417, 225]}, "seebeck_coefficient_with_scattering_by_density_of_states_microvolt_per_K": {"300 K": [542, 345, 158, 37], "600 K": [658, 460, 265, 98], "900 K": [728, 529, 333, 148]}, "seebeck_coefficient_by_axis_microvolt_per_K": {"best conducting": {"300 K": [639, 442, 256, 124], "600 K": [762, 564, 368, 185], "900 K": [808, 609, 412, 217]}, "second": {"300 K": [624, 427, 241, 107], "600 K": [740, 542, 346, 164], "900 K": [798, 600, 403, 212]}, "third": {"300 K": [615, 418, 228, 92], "600 K": [771, 573, 379, 221], "900 K": [870, 672, 475, 292]}}, "conductivity_over_relaxation_time_1e18_per_ohm_m_s": {"300 K": [0.013, 0.13, 1.2, 10], "600 K": [0.0097, 0.097, 0.95, 8.5], "900 K": [0.0074, 0.074, 0.73, 6.7]}, "conductivity_over_relaxation_time_by_axis_1e18_per_ohm_m_s": {"best conducting": {"300 K": [0.024, 0.24, 2.4, 21], "600 K": [0.019, 0.19, 1.9, 17], "900 K": [0.015, 0.15, 1.4, 13]}, "second": {"300 K": [0.01, 0.1, 0.99, 7.7], "600 K": [0.007, 0.07, 0.68, 5.8], "900 K": [0.0049, 0.049, 0.48, 4.3]}, "third": {"300 K": [0.0042, 0.042, 0.4, 2.6], "600 K": [0.0029, 0.029, 0.28, 2.5], "900 K": [0.0026, 0.026, 0.26, 2.5]}}, "fermi_level_below_the_valence_band_top_eV": {"300 K": [-0.12, -0.06, 0.0, 0.1], "600 K": [-0.32, -0.2, -0.08, 0.06], "900 K": [-0.55, -0.37, -0.19, 0.0]}, "conductivity_mass_in_electron_masses": {"300 K": [2.2, 2.2, 2.3, 2.7], "600 K": [2.9, 2.9, 3.0, 3.3], "900 K": [3.8, 3.8, 3.9, 4.2]}, "seebeck_mass_in_electron_masses": {"300 K": [2.9, 2.9, 3.1, 4.4], "600 K": [3.9, 3.9, 3.9, 4.2], "900 K": [4.0, 4.0, 4.0, 4.0]}, "highest_power_factor_over_relaxation_time_1e10_W_per_m_K2_s": {"300 K": 14, "600 K": 29, "900 K": 34}, "doping_at_that_power_factor_per_cm3": {"300 K": 1e+21, "600 K": 1e+21, "900 K": 1e+21}, "seebeck_coefficient_at_that_power_factor_microvolt_per_K": {"300 K": 117, "600 K": 184, "900 K": 225}, "gap_of_these_bands_eV": 4.73}, "structure": {"cell": {"a": 7.137, "b": 7.146, "c": 7.276, "alpha": 119.25, "beta": 119.16, "gamma": 90.33}, "sites": [["Hf", "1a", 0, 0, 0], ["Hf", "1a", 0.0167, 0.0165, 0.4999], ["Hf", "1a", 0.0326, 0.5323, 0.5653], ["Hf", "1a", 0.0493, 0.5493, 0.065], ["Hf", "1a", 0.4997, 0.4991, 0.0001], ["Hf", "1a", 0.5324, 0.0313, 0.5646], ["Hf", "1a", 0.5497, 0.0486, 0.0646], ["Zr", "1a", 0.5174, 0.5161, 0.5013], ["O", "1a", 0.0004, 0.8604, 0.6645], ["O", "1a", 0.1216, 0.3709, 0.7642], ["O", "1a", 0.1782, 0.928, 0.3012], ["O", "1a", 0.1861, 0.5481, 0.398], ["O", "1a", 0.3207, 0.1787, 0.1639], ["O", "1a", 0.3693, 0.7268, 0.8975], ["O", "1a", 0.389, 0.1384, 0.8005], ["O", "1a", 0.4096, 0.6602, 0.2634], ["O", "1a", 0.5011, 0.359, 0.6654], ["O", "1a", 0.6224, 0.8726, 0.7653], ["O", "1a", 0.6784, 0.4272, 0.2992], ["O", "1a", 0.6877, 0.0481, 0.3991], ["O", "1a", 0.8202, 0.6811, 0.1643], ["O", "1a", 0.8688, 0.2279, 0.8988], ["O", "1a", 0.8918, 0.6402, 0.802], ["O", "1a", 0.9104, 0.1598, 0.2646]], "relaxed_in": "r²SCAN", "starting_structure": "an ordered model of a disordered alloy, made by putting other elements into a structure from the Materials Project or the Crystallography Open Database and relaxing it with the learned potential PET-OMat"}, "ground_state": {"method": "r²SCAN", "program": "dft", "energy_above_hull_meV_per_atom": 20, "magnetic_order": "none"}, "notes_on_the_results": {"notes": ["The bands have a gap of 4.73 eV, against a gap of 4.77 eV without spin–orbit coupling.", "Within 0.3 eV of their top, the valence bands have maxima at Γ (one valley), at Γ (one valley, 0.06 eV lower), at a point near k = (0.42, 0.38, −0.4) (2 valleys, 0.16 eV lower) and at Γ (one valley, 0.20 eV lower). Here k is in the reciprocal axes of the conventional cell. Valleys with a barrier of under 15 meV between them count as one.", "The highest power factor is sought among the dopings of 10¹⁷ to 10²¹ per cm³ that give the coefficient the carriers' own sign, and leave the Fermi level within 0.5 eV of the gap. At 300, 600 and 900 K it is still rising at one of those limits."], "on_the_method": {"known_error": "In our only tests with gaps over 1 eV in r²SCAN, on three oxides and TiCoSb, whose gaps reach 2.2 eV, it fell short of all 14 measured coefficients, typically by a third."}}, "run_times": {"this_property": ["r²SCAN+SOC single point with band energies, 4 runs (24 atoms, 48 k-points): from 55 s (bands at 7 k-points) to 3.4 min (bands at 130 k-points) on 16 vCPUs, summing to 10 min.", "BoltzTraP2, band interpolation and Boltzmann transport (24 atoms, 40 bands, 303 irreducible k-points): 22 s on 4 vCPUs (AMD EPYC).", "BoltzTraP2, band interpolation and search for valleys (24 atoms, 40 bands, 303 irreducible k-points): 7 s on 4 vCPUs (AMD EPYC).", "Together these used 2.7 vCPU-hours."]}}